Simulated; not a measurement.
{"material": "anatase TiO₂ with 4 V for Ti and 1 Ti vacancy in 12 formula units, in the lowest arrangement found, stress-free", "wanted": "its permittivity, soft modes and gap, as a capacitor's dielectric", "series": ["anatase TiO₂ with 4 M for Ti and 1 Ti vacancy in 12 formula units, in the lowest arrangement found, stress-free: M changes", "anatase TiO₂ with n times 4 V for Ti and 1 Ti vacancy, in the lowest arrangement found, stress-free: the share changes"], "method": "Plane-wave PAW DFT in VASP 6.6.1 (a patched build, r10), at 0 K and without spin, in a neutral periodic cell, Ti₇V₄O₂₄. It has a cutoff of 600 eV, mostly the GW potentials, a correction for Pulay stress, and 16 k-points, moved a quarter of a step off Γ. The learned potential PET-MAD relaxed all 174 distinct arrangements of the added and missing atoms. It then searched for distortions from 222 shaken starts, and PBEsol relaxed its lowest 6 minima and went on from the lowest. The arrangements had two searches, of which the second and longer favoured symmetric ones, and replaced the first only if PBEsol put it 3 meV per formula unit lower. As the cell repeats, its added V atoms form endless sheets of sites under 4 Å apart. Each functional relaxed the atoms and the lattice itself, and went on downhill wherever a vibration at Γ was unstable, alone or with a strain, whose stiffness was taken from the learned potential. So only distortions with this cell's period were tried. Force constants are by central differences: along all 102 directions in PBEsol, and along the soft and polar ones (17 in r²SCAN+rVV10 and 23 in the LDA) in the others, with PBEsol's between the rest. Optical permittivities and Born charges are by perturbation theory, which VASP doesn't have for meta-GGAs. So each permittivity that is labelled r²SCAN+rVV10 has that functional's structure and forces, but PBEsol's optical part and Born charges on that structure. For fields of 1 MV/cm, the atoms are relaxed at fixed strain under the field's forces on their zero-field Born charges, with the symmetry that the field leaves. Gaps are on a finer mesh through Γ. A hybrid's is for the r²SCAN+rVV10 structure, as PBEsol's gap there plus the hybrid's change from it on a coarse mesh. The dielectric-dependent hybrid is PBE0 with its share of exact exchange set to 1 over PBEsol's mean optical permittivity there.", "definitions": "Permittivities are relative and at fixed strain, for one domain with classical ions at 0 K, and have no part from moving walls, hopping defects or carriers. a, b and c are the conventional axes of the ideal anatase structure, as this cell deforms them. Where it shears them, values along a, b and c are along the three perpendicular directions that lie nearest to them. A mean is a third of the trace. A numerical range is for every force constant being 0.1 eV/Å² stiffer or softer, and a permittivity is given as over a value where a direction that carries a dipole is too flat to resolve. The permittivity between two fields is the change in electric displacement over the change in field, each applied to the relaxed cell. An axis's soft mode is the lowest transverse vibration that gives at least a tenth of the ions' permittivity along it, or else the one that gives most. Where several give about a tenth, a slight change in the forces can change which that is. A negative frequency is an imaginary one. A polar distortion is one that allows a polarisation which the ions on their ideal sites wouldn't, and may be only a dopant's off-centring. Shifts are from the nearest ideal sites, less the anions' mean shift. Their polarisation has no part from the electrons, and includes that of the atoms that move around a dopant or vacancy, which isn't ferroelectricity. Space groups hold within 0.012 Å, and coordinations are Hoppe's effective ones. A cell's framework is the bonds of the cations on Ti's sites, up to 1.3 times each one's mean length. The cell counts as its phase while it keeps most of the ideal framework's bonds, gains few others, and keeps roughly its shape, so it may be tilted, distorted, or rebuilt around a dopant.", "known_errors": ["Against measurements, where the first method is judged by marks that were set beforehand. In these checks alone, a cell with any polar distortion counts as having a 1/ε of 0, since none of the measured crystals is ferroelectric.", "1/ε of rutile, anatase, SnO₂ and GeO₂ at room temperature, in r²SCAN+rVV10, PBEsol and the LDA: 7 values are off by a mean 27%, 31% and 21%, or with signs −23%, −31% and −19% (mark 20%). That misses.", "1/ε of rutile, titanates and BaZrO₃ under 50 K, in r²SCAN+rVV10, PBEsol and the LDA: 6 values are off by a mean 32%, 49% and 31%, or with signs −27%, −49% and −2.7% (mark 20%). That misses.", "1/ε between undoped oxides or their axes, in r²SCAN+rVV10, PBEsol and the LDA: 20 changes are off by 23%, 24% and 26% of their mean size (mark 50%); the sign is right in 20, 20 and 20 of 20 (mark 80%). That passes. Scored again afterwards, with each polar cell's own permittivity: 20 changes are off by 24%, 26% and 26% of their mean size; the sign is right in 20, 19 and 20 of 20.", "1/ε with doping or alloying, in rutile, perovskites and MgO, where Al in rutile has only a sign, in r²SCAN+rVV10, PBEsol and the LDA: 7 changes are off by 132%, 122% and 136% of their mean size (mark 50%); the sign is right in 8, 5 and 7 of 10 (mark 80%). That misses. Scored again afterwards, with each polar cell's own permittivity: 7 changes are off by 62%, 72% and 63% of their mean size; the sign is right in 8, 6 and 7 of 10.", "SrTiO₃'s permittivity between ±1 MV/cm at room temperature, from a fit that is probably extrapolated, and which of two directions in rutile a field lowers more, in r²SCAN+rVV10, PBEsol and the LDA: 1 value is off by 39%, 54% and 17%, or with signs 39%, 54% and 17% (mark 30%); the sign is right in 1, 1 and 1 of 1 (mark 100%). That misses.", "Undoped oxides' soft modes at room temperature, in r²SCAN+rVV10, PBEsol and the LDA: 11 values are off by a mean 17%, 27% and 15%, or with signs −14%, −27% and −9% (mark 15%). That misses.", "Undoped oxides' lattice constants at room temperature, in r²SCAN+rVV10, PBEsol and the LDA: 12 values are off by a mean 0.2%, 0.3% and 1.2%, or with signs −0.2%, −0.3% and −1.2% (mark 0.5%). That passes.", "Undoped oxides' optical permittivity, which for the first method is PBEsol's on its structure, in r²SCAN+rVV10, PBEsol and the LDA: 7 values are off by a mean 15%, 16% and 15%, or with signs 15%, 16% and 15% (mark 10%). That misses.", "Undoped oxides' gaps, mostly optical ones, in HSE06, the dielectric-dependent hybrid, r²SCAN+rVV10, PBEsol and the LDA: 18 values are off by a mean 8%, 6%, 29%, 42% and 40%, or with signs −2.6%, 3.0%, −29%, −42% and −40% (mark 10%); 11 changes are off by 38%, 20%, 38%, 48% and 43% of their mean size (mark 50%); the sign is right in 10, 11, 10, 9 and 10 of 11 (mark 80%). That passes.", "A ferroelectric cell's permittivity is that of one frozen domain. So a dopant or strain that makes it more polar can lower it here, and yet raise it at room temperature, by bringing the Curie point nearer. No such permittivity has a check against measurements.", "A finer k-mesh moved a soft mode's force constant by up to 0.1 eV/Å² in rutile, anatase and SrTiO₃, which is about 3% of a permittivity of 100, and 30% of one of 1,000. Equivalent axes can differ by as much. Four cases were repeated whole on finer meshes, which moved their gaps by under 1%.", "In the first 63 repeats in Quantum ESPRESSO, with other potentials, PBEsol's 1/ε differed by a median 3%. Soft crystals differed more: KTaO₃'s permittivity was about 330 here and 2,500 there, and BaO's 109 and 75.", "A doped cell is one arrangement, and not an average over them. So the arrangement, and the cell's shape, can decide the sign of a change, and of a trend with the share.", "The learned potential slightly favours polar forms. Of the first 135 cells that were searched again from another seed, two ended lower, by 1 and 4 meV per formula unit. "], "doubts": ["Some of these results are doubtful; see the notes after them."], "static_permittivity_along_a_b_c": {"r²SCAN+rVV10": [68.7, 45.9, 25.6], "PBEsol": [77.8, 49.5, 28.2], "LDA": [59.6, 42.7, 25.4]}, "mean_static_permittivity": {"r²SCAN+rVV10": 46.7, "PBEsol": 51.8, "LDA": 42.6}, "principal_static_permittivities": {"r²SCAN+rVV10": [23.8, 45.5, 70.9], "PBEsol": [25.0, 48.4, 82.1], "LDA": [24.1, 43.1, 60.6]}, "optical_permittivity_along_a_b_c": {"PBEsol on the r²SCAN+rVV10 structure": [6.93, 6.76, 6.27], "PBEsol": [6.92, 6.75, 6.3], "LDA": [7.14, 6.98, 6.38]}, "along a (the most polarisable axis in PBEsol)": {"static_permittivity's_numerical_range": {"r²SCAN+rVV10": [65.7, 72.5], "PBEsol": [73.4, 83.4], "LDA": [57.6, 62.1]}, "permittivity_between_fields_of_±1_MV_per_cm": {"r²SCAN+rVV10": 63.3, "PBEsol": 69.1, "LDA": 57.1}, "polarisation_gained_in_each_field_uC_per_cm2": {"r²SCAN+rVV10": [5.7, 5.33], "PBEsol": [6.54, 5.51], "LDA": [5.02, 4.92]}, "energy_stored_in_each_field_J_per_cm3": {"r²SCAN+rVV10": [2.73, 2.54], "PBEsol": [3.07, 2.56], "LDA": [2.46, 2.4]}}, "soft_mode_along_a_b_c_per_cm": {"r²SCAN+rVV10": [73, 246, 352], "PBEsol": [67, 235, 338], "LDA": [78, 248, 356]}, "its_share_of_the_ions'_permittivity": {"r²SCAN+rVV10": [0.33, 0.1, 0.09], "PBEsol": [0.39, 0.09, 0.1], "LDA": [0.27, 0.12, 0.19]}, "the_cell's_lowest_and_highest_optical_vibration_per_cm": {"PBEsol": [66, 980]}, "gap_eV": {"r²SCAN+rVV10": 2.14, "PBEsol": 1.85, "LDA": 1.75, "HSE06": 3.25, "dielectric-dependent hybrid": 3.12}, "dielectric-dependent_hybrid's_share_of_exact_exchange": 0.15, "space_group": {"r²SCAN+rVV10": "P1, with a polar distortion", "PBEsol": "P1, with a polar distortion", "LDA": "P1, with a polar distortion"}, "a_b_c_A": {"r²SCAN+rVV10": [3.754, 3.776, 9.296], "PBEsol": [3.751, 3.774, 9.339], "LDA": [3.716, 3.735, 9.247]}, "angles_deg": {"r²SCAN+rVV10": [90.4, 90.5, 90.2], "PBEsol": [90.4, 90.5, 90.2], "LDA": [90.4, 90.4, 90.1]}, "volume_per_formula_unit_A3": {"r²SCAN+rVV10": 32.94, "PBEsol": 33.05, "LDA": 32.08}, "mean_polar_shift_of_Ti_along_a_b_c_A": {"r²SCAN+rVV10": [0.009, -0.006, -0.011], "PBEsol": [0.009, -0.007, -0.012], "LDA": [0.01, -0.009, -0.01]}, "polarisation_of_the_ions'_shifts_by_formal_charges_uC_per_cm2": {"r²SCAN+rVV10": 15.4, "PBEsol": 15.5, "LDA": 14.5}, "what_explains_them_in_r²SCAN+rVV10": {"by_element": {"Ti": {"mean_bond_A": 1.941, "shortest_bond_A": 1.859, "coordination": 5.9, "largest_shift_A": 0.11, "mean_PBEsol_born_charge_along_a_b_c_e": [6.44, 6.32, 5.74]}, "V": {"mean_bond_A": 1.762, "shortest_bond_A": 1.622, "coordination": 4.0, "largest_shift_A": 0.32, "mean_PBEsol_born_charge_along_a_b_c_e": [6.23, 6.05, 5.32]}, "O": {"largest_shift_A": 0.38, "mean_PBEsol_born_charge_along_a_b_c_e": [-2.92, -2.85, -2.56]}}, "framework's_bonds": {"ideal": 66, "lost": 0, "new": 0}, "valence_edge": {"over_the_mean_potential_at_the_oxygen_cores_eV": 122.63, "elements'_shares": {"O": 0.97}}, "conduction_edge": {"over_the_mean_potential_at_the_oxygen_cores_eV": 124.77, "elements'_shares": {"V": 0.62, "Ti": 0.23, "O": 0.16}}}, "changes": {"from": "anatase TiO₂, stress-free", "1000 over the mean static permittivity": {"r²SCAN+rVV10": 0.4, "PBEsol": 0.0, "LDA": 1.1, "methods_agree_on_the_sign": "too close to tell"}, "the permittivity between fields of ±1 MV/cm along the most polarisable axis": {"r²SCAN+rVV10": 6.0, "PBEsol": 6.5, "LDA": 4.0, "methods_agree_on_the_sign": "yes"}, "the gap, in eV": {"r²SCAN+rVV10": -0.41, "PBEsol": -0.29, "LDA": -0.36, "HSE06": -0.44, "dielectric-dependent hybrid": -0.38, "methods_agree_on_the_sign": "yes"}}, "r²SCAN+rVV10_structure": {"cell_A": [[7.507, -0.011, -0.03], [1.85, 5.644, 4.62], [1.866, -5.684, 4.661]], "fractional_positions": {"Ti": "0.9984 0.9997 0.0077; 0.0025 0.6687 0.3258; 0.4989 0.3275 0.6685; 0.5109 0.9912 0.0084; 0.5109 0.6621 0.3328; 0.3772 0.4119 0.0829; 0.3736 0.7499 0.7482", "V": "0.3348 0.0881 0.4263; 0.8463 0.1163 0.4217; 0.8810 0.4314 0.0483; 0.8817 0.7535 0.7199", "O": "0.1217 0.0782 0.4250; 0.1025 0.4574 0.1202; 0.3942 0.5405 0.8763; 0.2844 0.2703 0.6071; 0.4787 0.2025 0.8738; 0.6176 0.1047 0.4424; 0.3901 0.2053 0.2177; 0.3973 0.8790 0.5432; 0.2732 0.6203 0.2933; 0.2740 0.9521 0.9594; 0.4759 0.5362 0.5411; 0.6143 0.4504 0.1179; 0.0990 0.7907 0.7873; 0.4889 0.8669 0.2073; 0.8776 0.5831 0.9137; 0.7729 0.2885 0.6134; 0.9773 0.2217 0.8995; 0.8930 0.2174 0.2313; 0.8870 0.8937 0.5560; 0.7745 0.6163 0.3021; 0.7713 0.9723 0.9600; 0.9771 0.5602 0.5570; 0.6178 0.7833 0.7853; 0.9736 0.8751 0.2125"}}, "notes_on_the_results": {"doubts": ["In r²SCAN+rVV10, PBEsol and the LDA the cell is polar, so its permittivity may be a frozen ferroelectric's, and far from that at room temperature."]}, "run_times": ["a search with the learned potential PET-MAD (35 atoms): 323 s on 16 vCPUs (Intel Xeon).", "a search with the learned potential PET-MAD (35 atoms): 514 s on 32 vCPUs (AMD EPYC).", "PBEsol relaxation in VASP, 7 runs (35 atoms): 490 to 830 s each on 32 vCPUs (AMD EPYC).", "PBEsol forces on displaced atoms in VASP, 17 runs (35 atoms): 1,522 to 2,709 s each on 32 vCPUs (AMD EPYC).", "r²SCAN+rVV10 relaxation in VASP (35 atoms): 1,421 s on 32 vCPUs (AMD EPYC).", "PBEsol permittivity and Born charges by perturbation theory in VASP, 2 runs (35 atoms): 2,891 to 2,924 s each on 32 vCPUs (AMD EPYC).", "r²SCAN+rVV10 forces on displaced atoms in VASP, 10 runs (35 atoms): 922 to 1,597 s each on 32 vCPUs (AMD EPYC, Intel Xeon).", "r²SCAN+rVV10 relaxation under constant forces in VASP, 4 runs (35 atoms): 882 to 2,612 s each on 32 vCPUs (AMD EPYC, Intel Xeon).", "r²SCAN+rVV10 levels on a fine mesh in VASP (35 atoms): 929 s on 32 vCPUs (AMD EPYC).", "PBEsol relaxation under constant forces in VASP, 2 runs (35 atoms): 751 to 754 s each on 32 vCPUs (AMD EPYC).", "PBEsol levels on a fine mesh in VASP, 2 runs (35 atoms): 539 to 590 s each on 32 vCPUs (AMD EPYC, Intel Xeon).", "LDA relaxation in VASP (35 atoms): 552 s on 32 vCPUs (Intel Xeon).", "LDA forces on displaced atoms in VASP, 8 runs (35 atoms): 244 to 1,846 s each on 32 vCPUs (AMD EPYC, Intel Xeon).", "LDA permittivity and Born charges by perturbation theory in VASP (35 atoms): 2,399 s on 32 vCPUs (Intel Xeon).", "LDA relaxation under constant forces in VASP, 2 runs (35 atoms): 506 to 735 s each on 32 vCPUs (AMD EPYC, Intel Xeon).", "LDA levels on a fine mesh in VASP (35 atoms): 617 s on 32 vCPUs (AMD EPYC).", "HSE06 single point in VASP (35 atoms): 796 s on 32 vCPUs (AMD EPYC).", "dielectric-dependent hybrid single point in VASP (35 atoms): 883 s on 32 vCPUs (AMD EPYC)."]}